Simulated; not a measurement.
{"formula": "MgCdTe2", "space_group": "P3m1", "property": "point defect", "of": {"defect": "In on Cd's site"}, "method": {"name": "DD-RSH-CAM supercell at one k-point, with the atoms held where r²SCAN+rVV10 left them after a search in PBEsol, and corrected for its size", "program": "VASP 6.6.1, with our DFT code for the band gap and the permittivities, and pydefect 0.10.1 for the correction", "known_error": "Seventeen donors' levels were 0.19 eV from measured ones on average, but the six deeper than 0.1 eV were 0.4 off and the worst 1.7."}, "notes": ["Charges from +1 to −1 were calculated, in a supercell of 48 atoms whose images lie 11.8 Å apart. There, at one mean-value k-point, away from Γ, VASP relaxed twelve defect structures with PBEsol, and then, with r²SCAN+rVV10, the best at each charge that the defect held. A relaxation stops, often at its first step in the second functional, once it is predicted to gain under 4 meV more in the first or 8 meV in the second, and that gain is counted. One that runs out of steps may have up to 50 meV left. The size correction (after Kumagai and Oba) uses a static permittivity of 8.5 to 8.7 by axis.", "VASP then ran DD-RSH-CAM on four of the defect's structures and on the perfect cell, with the atoms held. Those are the states that were stable in r²SCAN or might become so, and the hybrid hasn't tested any other charge. The valence-band top is the perfect cell's highest level, moved by r²SCAN's step from its k-point to the true top, and the gap of 2.8 eV is DD-RSH-CAM's by our DFT code. These values leave out spin–orbit coupling, which narrows the ground state's gap by 0.25 eV. DD-RSH-CAM's share of exact exchange falls from 100% at short range to 17% at long range, which is the inverse of the crystal's electronic permittivity, and is half way between at 0.4 Å.", "The remaining notes are on the crystal's structure and ground state.", "The gap in r²SCAN+rVV10 is typically 20 to 30% too narrow, by our tests.", "With spin–orbit coupling a gap in r²SCAN+rVV10 is usually too narrow, so it needn't be nearer the real one than the gap without."], "caution": "Some of these results are doubtful; see the notes after them.", "structure": {"cell": {"a": 4.584, "c": 7.483}, "sites": [["Mg", "1a", 0, 0, 0], ["Cd", "1b", "1/3", "2/3", 0.4951], ["Te", "1a", 0, 0, 0.6266], ["Te", "1b", "1/3", "2/3", 0.1175]], "relaxed_in": "r²SCAN+rVV10", "starting_structure": "a calculated one from the Alexandria database"}, "values": {"host_band_gap_eV": 2.79, "stable_charges": [1, -1], "further_charges_may_be_stable": true, "transition_levels": [{"charges": "+1/-1", "above_valence_band_eV": 2.33, "below_conduction_band_eV": 0.46}]}, "ground_state": {"method": "r²SCAN+rVV10", "program": "our DFT code", "energy_above_hull_meV_per_atom": 4, "magnetic_order": "none"}, "notes_on_the_results": {"notes": ["As the Fermi level rises through the gap, the defect's charge goes from +1 to −1. (+1/−1) lies 2.33 eV above the valence-band top and 0.46 eV below the conduction-band bottom. It takes more than one electron at once, but there the charge 0 lies 0.01 eV higher, so near that a negative U isn't shown.", "Counting from the valence-band top, the study from r²SCAN+rVV10's energies, in HSE06's gap of 2.2 eV, has (+1/0) at 1.72 eV; (0/−1) unsettled at 2.12 eV. That puts (+1/0) 0.51 eV below HSE06's conduction-band bottom. That study's energy at a charge of 0 isn't plain r²SCAN's, whose self-interaction tends to spread a carrier. The trapped electron's energy is taken from its orbital, as calculated in the same structure without that carrier. Not all of that study's levels are settled.", "At a charge of +1, it has 4 Te at 2.80 Å, where Cd had 4 Te at 2.82 Å. At a charge of −1, it has 4 Te at 3.02 to 3.68 Å and 2 Cd at 3.26 to 3.30 Å, where Cd had 4 Te at 2.82 Å (of which 1 Te is now 4.51 Å away), and lies 2.1 Å off the site.", "With self-interaction taken out, the study in r²SCAN traps an electron 0.51 eV from the conduction-band bottom, at a charge of 0. Methods can differ by half an eV or more on such a carrier, even on one structure.", "At a charge of −1 it has moved so far that it is really an interstitial beside a vacancy. Only the nearest neighbours are listed, so longer bonds may be left out.", "Another form of this crystal is 1 meV per atom lower, so this one may be unstable to a distortion that this supercell can't hold."]}, "run_times": {"this_property": ["Our DFT code, r²SCAN DFPT permittivity and Born charges with their ground state (4 atoms, 144 k-points, further k-points of its own for the field's response): 47 s on 4 vCPUs (AMD EPYC).", "Our DFT code, RPA@r²SCAN dielectric matrix at one q-point with its ground state (4 atoms, 9 k-points, 1,222 empty bands, 150 eV screening cutoff): 15 s on 16 vCPUs (AMD EPYC).", "Our DFT code, DD-RSH-CAM single point (4 atoms, 75 k-points): 18 s on 16 vCPUs (AMD EPYC).", "Our DFT code, DD-RSH-CAM's screened stand-in single point with band energies (4 atoms, 75 k-points, bands at 1 k-point): 25 s on 16 vCPUs (AMD EPYC).", "Our DFT code, r²SCAN single point, 2 runs (4 atoms): 5 s (75 k-points) and 7 s (320 k-points) on 4 vCPUs (AMD EPYC).", "Our DFT code, r²SCAN single point with band energies, 3 runs (4 atoms): from 5 s (75 k-points, bands at 7 k-points) to 9 s (75 k-points, bands at 68 k-points) on 4 vCPUs (AMD EPYC), summing to 22 s.", "Our DFT code, HSE06 single point with band energies (4 atoms, 75 k-points, bands at 1 k-point): 17 s on 16 vCPUs (AMD EPYC).", "Our DFT code, r²SCAN DFPT Γ-point phonons, permittivity and Born charges with their ground state (4 atoms, 144 k-points, further k-points of its own for the field's response): 69 s on 4 vCPUs (AMD EPYC).", "pydefect, finite-size charge corrections, 18 runs: 2 to 3 s each on 4 vCPUs, summing to 38 s.", "Its runs, timed or not, include those on the perfect crystal, and the semilocal search for the defect's structures."]}}